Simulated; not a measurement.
{"material": "amorphous Ge₂₃Sb₂₃Se₂₉Te₂₅", "nominal_atomic_percent": {"Ge": 23.0, "Sb": 23.0, "Se": 29.0, "Te": 25.0}, "how_its_cells_were_made": "A learned potential (a NEP) cooled 6 melts of about 101 atoms (starting temperature 1200 K) at 0.7 K/ps, under 0.3 GPa, and another, PET-MAD, annealed them. VASP, in r²SCAN+rVV10 without spin, then relaxed each glass's atoms and volume at 0 K. The melts were cooled under a load, which was chosen to bring six trial glasses near their measured densities. So fast a quench leaves more disorder than a real glass has, and the composition may really crystallise or unmix.", "remarks": ["Some of these results are doubtful; see the notes after them."], "cell": "Number 2 of 5. One cell's values scatter about the glass's.", "atoms_in_the_cell": {"Ge": 22, "Sb": 22, "Se": 28, "Te": 24}, "structure": {"method": "A learned potential's quench, last relaxed in r²SCAN+rVV10 by our DFT code.", "cubic_cell_side_angstrom": 14.375, "positions_angstrom": {"Ge": [[2.06, 10.81, 9.72], [12.3, 14.33, 7.04], [2.95, 9.09, 11.73], [3.79, 8.89, 6.58], [3.64, 0.46, 5.13], [3.24, 10.42, 1.38], [6.62, 4.54, 1.99], [13.44, 6.61, 2.96], [7.15, 0.75, 2.65], [4.98, 8.87, 4.24], [1.41, 13.72, 2.49], [8.15, 9.32, 6.16], [4.95, 12.18, 6.89], [5.55, 1.82, 4.33], [1.72, 0.93, 13.5], [8.41, 13.2, 0.5], [7.78, 5.64, 13.12], [1.29, 6.66, 7.8], [7.88, 2.04, 13.54], [10.64, 7.49, 7.92], [12.94, 5.05, 6.66], [0.35, 7.59, 1.12]], "Sb": [[14.03, 4.4, 12.74], [14.29, 13.34, 12.36], [3.98, 13.72, 10.73], [9.78, 12.6, 11.83], [12.43, 10.72, 9.07], [12.65, 2.66, 3.62], [5.49, 5.11, 7.57], [3.86, 6.97, 13.31], [11.45, 7.37, 13.68], [2.12, 11.42, 3.68], [8.58, 11.95, 8.25], [11.52, 9.84, 0.85], [11.9, 12.57, 3.85], [11.11, 5.92, 1.84], [13.0, 8.94, 4.25], [6.76, 1.29, 8.21], [8.59, 4.38, 9.6], [3.39, 5.53, 4.29], [14.29, 7.31, 12.95], [4.7, 12.18, 13.05], [6.26, 8.6, 13.41], [0.81, 1.82, 9.78]], "Se": [[10.2, 14.36, 13.76], [8.82, 7.03, 6.45], [3.07, 14.2, 0.86], [5.77, 6.56, 4.56], [6.96, 2.97, 5.81], [1.91, 7.72, 5.45], [11.06, 13.46, 8.85], [6.78, 9.85, 8.0], [1.55, 1.05, 4.15], [7.19, 7.09, 11.38], [6.35, 0.09, 0.42], [10.63, 8.85, 3.18], [10.39, 9.09, 9.65], [2.56, 10.88, 7.19], [4.39, 12.65, 4.24], [12.66, 7.79, 6.64], [7.44, 13.55, 6.54], [7.18, 9.87, 4.11], [8.55, 13.1, 2.85], [5.53, 10.66, 1.26], [9.27, 2.07, 8.73], [14.08, 9.94, 1.4], [10.0, 10.8, 6.33], [2.33, 10.93, 13.49], [3.4, 1.58, 11.9], [0.49, 12.87, 9.81], [4.53, 3.18, 2.69], [8.44, 11.19, 13.63]], "Te": [[3.83, 7.37, 8.83], [8.15, 7.12, 0.86], [13.36, 13.84, 1.61], [10.63, 0.39, 5.07], [10.89, 4.36, 5.0], [11.52, 5.35, 9.08], [5.38, 10.3, 11.06], [5.6, 3.62, 9.94], [1.63, 3.41, 0.11], [8.77, 2.65, 1.85], [3.1, 3.95, 6.65], [13.81, 12.45, 5.96], [9.71, 4.09, 12.27], [13.59, 2.2, 7.41], [0.26, 8.76, 9.53], [0.34, 4.64, 3.98], [12.16, 11.01, 11.97], [12.97, 1.35, 11.59], [5.83, 3.99, 13.77], [3.58, 0.15, 7.7], [1.19, 4.58, 10.31], [3.02, 7.74, 1.53], [6.77, 14.11, 10.87], [12.14, 3.45, 0.88]]}}, "density": {"method": "The volume that VASP's r²SCAN+rVV10 gave after the learned potential's quench.", "known_error": "It was about 4% under the measured density in 32 chalcogenide glasses and films.", "g_per_cm3": 5.34}, "thermal_conductivity": {"method": "Calculated by the harmonic theory of Allen and Feldman, in r²SCAN+rVV10 without spin, by our plane-wave PAW DFT code. That relaxed the cell's atoms again at its volume, to 0.003 eV/Å, and found its force constants by perturbation theory, at 300 eV and Γ. They were interpolated to 4×4×4 wavevectors, with the long-ranged forces of the Born charges. A mode's diffusivity sums its couplings to the others by the heat flux, and we gave that sum's delta function a Gaussian's standard deviation of 0.34 meV, which is four spacings of the lower half of the modes. The modes have Bose–Einstein statistics, and the structure is frozen at every temperature. Anharmonicity, the long free paths of sound waves, any electrons' heat and a film's interfaces are left out.", "known_error": "It usually reads low, and it failed its check on changes. For about 35 chalcogenide glasses and films at room temperature, it gave a median of about 0.75 of the measured value, and 0.6 to 1.15 for eight in ten. Most bulk selenides read about 0.7, as did Ge₂Sb₂Te₅, the best-measured film, while one laboratory's films and two Te-rich glasses mostly read high. It followed the changes among bulk Ge–Ga–Se glasses, but among like tellurides it did worse than assuming none. Other temperatures are unchecked, and many such glasses soften or crystallise below 600 K.", "at_300_k_w_per_m_k": 0.158, "along_x_y_and_z_at_300_k_w_per_m_k": [0.141, 0.172, 0.161], "by_temperature_w_per_m_k": {"100 K": 0.146, "150 K": 0.153, "200 K": 0.156, "250 K": 0.157, "300 K": 0.158, "400 K": 0.159, "500 K": 0.159, "600 K": 0.159}}, "dielectric_response": {"method": "Perturbation theory in r²SCAN+rVV10 by our DFT code, on one shifted k-point, with the ions' part from the harmonic modes at Γ. One soft mode can dominate that part in a cell.", "known_error": "These weren't checked against measurements, and defect levels in a quenched cell's gap can inflate them. In 99 chalcogenide cells the electronic constant was a median 6% above that of a method in VASP, and the static one 9%. In this cell, the program warned that the k-points may be too few for this response.", "electronic_dielectric_constant": 16.0, "static_dielectric_constant": 36.4, "mean_born_charges_e": {"Ge": 2.33, "Sb": 2.61, "Se": -2.25, "Te": -1.9}}, "notes_on_the_results": {"remarks": ["1 of the 6 melts ended with crystallites or stacked layers, and is left out."]}, "run_times": ["r²SCAN+rVV10 relaxation, perturbation theory with a field and Allen–Feldman sums in our DFT code (96 atoms): 937 s on 16 vCPUs (AMD EPYC)."]}